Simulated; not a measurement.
{"formula": "Sr3Au3Zn8", "space_group": "Immm", "property": "relaxed structure and formation energy", "method": {"name": "r²SCAN", "program": "dft", "known_error": "On alloys and other crystals with few anions or none in our tests, it missed measured formation enthalpies by 0.05 eV per atom and volumes by 1.5% on average. Its competing phases and elements may have used any of our builds. Put on one zero, their energies agreed within 0.13 meV per atom in nine of ten, but about one magnetic run in fifty ended in another state."}, "notes": ["A learned potential took the relaxation's first steps, and DFT finished it. No distortion of lower symmetry was looked for, except any that an order of spins or orbitals brings, so the crystal may be unstable against one.", "The values with spin–orbit coupling rest on a further run, with no atom moved. All the others leave it out.", "The hull is built from a list of measured and predicted phases of these elements, in the same method. Most of those were relaxed by a learned potential and then loosely by DFT, which in a few left the potential's cell as it was.", "In our tests the cohesive energies of 22 transition metals missed by 0.4 eV per atom on average, and a compound carries its elements' errors in proportion.", "The states at the Fermi level are averaged over about 0.1 eV.", "A label such as Sr1 counts that element's sites, in the structure's order.", "The formation energy is relative to fcc Sr (ferromagnetic in r²SCAN, unlike the real metal; the moments lower that metal by about 8 meV per Sr atom), fcc Au and hcp Zn.", "Our list of phases has no other structure of this formula, so none was compared."], "structure": {"cell": {"a": 4.488, "b": 9.782, "c": 13.053}, "sites": [["Sr", "2a", 0, 0, 0], ["Sr", "4i", 0, 0, 0.3216], ["Au", "2d", 0.5, 0, 0.5], ["Au", "4h", 0, 0.2468, 0.5], ["Zn", "8l", 0, 0.2794, 0.1219], ["Zn", "8l", 0, 0.352, 0.3164]], "relaxed_in": "r²SCAN", "before_relaxation": {"source": "a calculated one from the Alexandria database", "space_group": "Immm", "cell": {"a": 4.541, "b": 9.887, "c": 13.211}, "sites": [["Sr", "2a", 0, 0, 0], ["Sr", "4i", 0, 0, 0.3219], ["Au", "2d", 0.5, 0, 0.5], ["Au", "4h", 0, 0.2459, 0.5], ["Zn", "8l", 0, 0.2794, 0.1234], ["Zn", "8l", 0, 0.3563, 0.3171]]}}, "values": {"formation_energy_eV_per_atom": -0.379, "energy_above_hull_meV_per_atom": 79, "cohesive_energy_eV_per_atom": 2.34, "band_gap_eV": 0.0, "states_at_fermi_level_per_eV_per_atom": 0.42, "unenhanced_sommerfeld_coefficient_mJ_per_K2_per_mol_of_atoms": 1.0, "density_g_per_cm3": 7.98, "volume_Å3_per_atom": 20.47, "magnetic_order": "none", "formation_energy_with_spin_orbit_eV_per_atom": -0.385, "band_gap_with_spin_orbit_eV": 0.0, "states_at_fermi_level_with_spin_orbit_per_eV_per_atom": 0.42, "dimensions_of_bonding": 3, "is_polar": false, "nearest_neighbours_Å": {"Au–Zn": 2.61, "Zn–Zn": 2.64, "Sr–Zn": 3.16}, "neighbours": {"Sr1": "12 Zn (4 at 3.16 and 8 at 3.59 Å) and 4 Au at 3.34 Å", "Sr2": "10 Zn (4 at 3.20, 4 at 3.22 and 2 at 3.44 Å) and 4 Au (2 at 3.23 and 2 at 3.35 Å)", "Au1": "4 Zn at 2.68 Å, 4 Sr at 3.23 Å and 4 Au at 3.30 Å [distorted cuboctahedron]", "Au2": "6 Zn (2 at 2.61 and 4 at 2.76 Å), 2 Au at 3.30 Å and 4 Sr (2 at 3.34 and 2 at 3.35 Å)", "Zn1": "3 Zn (1 at 2.64 and 2 at 2.71 Å), 3 Au (1 at 2.68 and 2 at 2.76 Å) and 3 Sr (1 at 3.16 and 2 at 3.20 Å) [1 more Zn at 3.18 Å]", "Zn2": "1 Au at 2.61 Å, 4 Zn (1 at 2.64, 2 at 2.71 and 1 at 2.90 Å) and 5 Sr (2 at 3.22, 1 at 3.44 and 2 at 3.59 Å) [2 more Zn at 3.47 Å]"}, "lowest_mixture_of_other_formulas": [{"formula": "Sr4Zn51", "space_group": "R-3", "share_of_atoms": 0.385, "formation_energy_eV_per_atom": -0.219, "structure_is_from": "the Materials Project"}, {"formula": "Sr3Au4Zn4", "space_group": "Immm", "share_of_atoms": 0.308, "formation_energy_eV_per_atom": -0.598, "structure_is_from": "OQMD"}, {"formula": "SrAuZn", "space_group": "P-6m2", "share_of_atoms": 0.307, "formation_energy_eV_per_atom": -0.617, "structure_is_from": "Alexandria"}], "energy_above_that_mixture_meV_per_atom": 79}, "notes_on_the_results": {"notes": ["No lower state came from starting with parallel spins."]}, "run_times": {"relaxation_and_ground_state": ["The learned potential PET-MAD, first guess at the structure, which DFT may not use (14 atoms): 15 s on 4 vCPUs (Intel Xeon).", "r²SCAN single point, 2 runs (14 atoms): 22 s (135 k-points, light settings) and 32 s (45 k-points, spin-polarised) on 4 vCPUs (Intel Xeon).", "r²SCAN single point, 3 runs (14 atoms): from 12 s to 22 s (both of those: 135 k-points, spin-polarised, light settings) on 16 vCPUs (Intel Xeon), summing to 47 s.", "r²SCAN relaxation, 2 runs (14 atoms, 6 steps): 24 s (135 k-points) and 26 s (324 k-points) on 16 vCPUs (Intel Xeon).", "r²SCAN single point with band energies (14 atoms, 160 k-points, bands at 148 k-points): 33 s on 16 vCPUs (Intel Xeon).", "r²SCAN single point with density of states (14 atoms, 81 k-points, 648-point k-mesh for the density of states): 19 s on 16 vCPUs (Intel Xeon).", "r²SCAN+SOC single point with density of states (14 atoms, 81 k-points, 648-point k-mesh for the density of states): 64 s on 16 vCPUs (Intel Xeon).", "Together these used 61 vCPU-minutes."]}}